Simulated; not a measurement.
{"formula": "Ba2Co(OH)6", "space_group": "P2_1/c", "property": "relaxed structure and formation energy", "method": {"name": "r²SCAN+U (U = 2.3 eV on Co)", "program": "dft", "known_error": "On oxides and halides with a U in our tests, it missed measured formation enthalpies by 0.03 eV per atom and volumes by 1% on average. Its competing phases and elements may have used any of our builds. Put on one zero, their energies agreed within 0.13 meV per atom in nine of ten, but about one magnetic run in fifty ended in another state."}, "notes": ["The hull is built from a list of measured and predicted phases of these elements, in the same method. Most of those were relaxed by a learned potential and then loosely by DFT, which in a few left the potential's cell as it was.", "The energies of the metals with a U, and of O₂, F₂ and Cl₂, each have a shift that is fitted to measured formation enthalpies.", "The formation energy leaves out zero-point energy, which matters with so much hydrogen.", "A label such as O1 counts that element's sites, in the structure's order.", "The formation energy is relative to bcc Ba, Co's fitted energy, O₂'s fitted energy and H₂ molecules.", "Our list of phases has no other structure of this formula, so none was compared.", "In our tests on oxides, the gap in r²SCAN with a U missed measured ones by 0.5 eV on average, and was about as often too wide as too narrow.", "r²SCAN+U can choose the wrong magnetic order, or give one to a crystal that really has none."], "caution": "Some of these results are doubtful; see the notes after them.", "structure": {"cell": {"a": 5.984, "b": 6.295, "c": 10.349, "beta": 124.94}, "sites": [["Ba", "4e", 0.2694, 0.0602, 0.7474], ["Co", "2a", 0, 0, 0], ["O", "4e", 0.1645, 0.0137, 0.2433], ["O", "4e", 0.2184, 0.7263, 0.0352], ["O", "4e", 0.3499, 0.2111, 0.0425], ["H", "4e", 0.2739, 0.1733, 0.4675], ["H", "4e", 0.3217, 0.5753, 0.8114], ["H", "4e", 0.3106, 0.7219, 0.9832]], "relaxed_in": "r²SCAN+U (U = 2.3 eV on Co)", "before_relaxation": {"source": "a measured one from the Crystallography Open Database", "space_group": "P2_1/c", "cell": {"a": 6.085, "b": 6.227, "c": 10.389, "beta": 125.16}, "sites": [["Ba", "4e", 0.2684, 0.0589, 0.7508], ["Co", "2a", 0, 0, 0], ["O", "4e", 0.1608, 0.0102, 0.2425], ["O", "4e", 0.2221, 0.723, 0.0377], ["O", "4e", 0.3411, 0.2064, 0.0444], ["H", "4e", 0.291, 0.195, 0.483], ["H", "4e", 0.292, 0.564, 0.803], ["H", "4e", 0.298, 0.696, 0.997]]}}, "values": {"formation_energy_eV_per_atom": -1.74, "energy_above_hull_meV_per_atom": 0, "band_gap_eV": 3.74, "gap_is_direct": false, "least_direct_gap_eV": 3.78, "density_g_per_cm3": 4.53, "volume_Å3_per_atom": 10.65, "magnetic_order": "antiferromagnetic", "kind_of_order_is_decided_in_this_method": true, "net_moment_μB_per_formula_unit": 0.0, "dimensions_of_bonding": 3, "is_polar": false, "nearest_neighbours_Å": {"O–H": 0.97, "Co–O": 2.07, "Ba–O": 2.68}, "neighbours": {"Ba": "8 O at 2.68 to 2.96 Å [1 more O at 3.37 Å]", "Co": "6 O (2 at 2.07, 2 at 2.12 and 2 at 2.30 Å) [CoO₆ octahedron, uneven bonds]", "O1": "1 H at 0.97 Å, 1 Co at 2.12 Å and 2 Ba at 2.69 and 2.75 Å", "O2 and O3": "1 H at 0.97 Å, 1 Co at 2.07 to 2.30 Å and 3 Ba at 2.68 to 2.96 Å", "H1": "1 O at 0.97 Å, facing 1 O at 2.25 Å (O–H···O 153°)", "H2 and H3": "1 O at 0.97 Å, facing 1 O at 2.13 to 2.24 Å (O–H···O 155 to 176°)"}, "shortest_distances_of_other_pairs_Å": {"Ba–Co": 3.48}, "lowest_mixture_of_other_formulas": [{"formula": "Ba(OH)2·H2O", "space_group": "Pmc2_1", "share_of_atoms": 0.533, "formation_energy_eV_per_atom": -1.675, "structure_is_from": "the Materials Project"}, {"formula": "Ba(OH)2", "space_group": "P2_1/c", "share_of_atoms": 0.333, "formation_energy_eV_per_atom": -1.998, "structure_is_from": "the Materials Project"}, {"formula": "CoO", "space_group": "P6_3mc", "share_of_atoms": 0.133, "formation_energy_eV_per_atom": -1.233, "structure_is_from": "the Materials Project"}], "energy_above_that_mixture_meV_per_atom": -17}, "measured": ["The calculation began from the structure of COD 4336401 (doi:10.1021/ic400910g).", "Measured: volume 10.73 Å³/atom (298 K, diffraction)."], "notes_on_the_results": {"notes": ["DFT reaches this structure both by itself and after a learned potential has taken the relaxation's first steps. No distortion of lower symmetry was looked for, except any that an order of spins or orbitals brings, so the crystal may be unstable against one.", "Through its 8 O, Ba shares a face with 1 Co, edges with 4 Ba and 2 Co, and corners with 6 Ba and 1 Co. Through its 6 O, Co shares faces with 2 Ba, edges with 4 Ba, and corners with 2 Ba.", "The CoO in the mixture lies 4 meV per atom below its usual form, which is in space group Fm-3m (COD 1533087).", "Occupations of the d shells' natural orbitals, out of 1 for each spin, with U = 2.3 eV on Co: Co, majority 1.00 × 3, 0.99 × 2 and minority 0.99 × 2, 0.13, 0.09, 0.04.", "The electrons with a U may settle in several states, and this is the lowest that a search found in this cell.", "The band gap is indirect, from Γ to the zone-boundary point k = (0.5, 0, 0). The least direct gap lies at Γ. Here k is in the reciprocal axes of the conventional cell."]}, "run_times": {"relaxation_and_ground_state": ["The learned potential PET-OMat, first guess at the structure, which DFT may not use (30 atoms): 10 s on 4 vCPUs (Intel Xeon).", "r²SCAN+U single point, 20 runs (spin-polarised): from 10 s (30 atoms, 24 k-points, light settings) to 43 s (30 atoms, 120 k-points) on 16 vCPUs (AMD EPYC), summing to 6.0 min.", "r²SCAN+U single point (30 atoms, 36 k-points, light settings): 15 s on 4 vCPUs (AMD EPYC).", "r²SCAN+U search for the lowest filling of the orbitals, 3 runs (30 atoms, 8 k-points, spin-polarised, light settings): 34 s to 3.5 min each on 4 vCPUs (AMD EPYC), summing to 5.8 min.", "r²SCAN+U relaxation, 2 runs (30 atoms, spin-polarised): 25 s (36 k-points, 7 steps) and 26 s (24 k-points, 8 steps) on 16 vCPUs (AMD EPYC).", "r²SCAN+U single point with band energies, 2 runs (30 atoms, 120 k-points, spin-polarised): 38 s (bands at 30 k-points) and 43 s (bands at 133 k-points) on 16 vCPUs (AMD EPYC).", "Together these used 2.6 vCPU-hours."]}}